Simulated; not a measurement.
{"formula": "Ti6PdN", "space_group": "P-1", "property": "orbital make-up of the electronic states", "method": {"name": "r²SCAN, with Löwdin's projections of the states", "program": "our DFT code", "known_error": "In our tests on 61 crystals, our DFT code and VASP agreed within 0.05 eV on a centre and 1 point on a share nine times in ten, but another choice of orbitals often changes a share by 10 to 60% of itself, and typically moves a centre by 0.1 eV, or by 0.3 for an early metal's d and 0.7 for a metal's p."}, "notes": ["Our DFT code projects the states on free atoms' orbitals, made orthogonal by Löwdin's method, and our own script averages over energy, so counts and shares are approximate.", "A shell's centre is the mean energy of the middle 80% of its filled states, over all its element's atoms, and its marks are the means around their 10% and 90% points. Its count includes its share of the bonds, so a formally empty shell has one too.", "What a shell has below the lowest energy that is counted, as in the 2s bands of N, O and F, is left out, so its count can be short.", "Energies are from the Fermi level, and states are counted down to −12 eV. A shell may have gaps between its marks, so its centre is a mean and needn't be a level. Weight in a distant band can pull a mark far out, and the centre too.", "Densities of states are of both spins, and are converged to about 5%, except beside narrow peaks and in dips. Those at the Fermi level are averaged over about 0.1 eV, so beside a steep edge they take in its tail.", "The rest of the states lies in shells that aren't named, such as most elements' outer s, or in no orbital, as between the atoms. Most metals' empty p shells aren't projected on, so their neighbours' counts and shares take in part of that weight."], "values": {"filled_shells": {"Ti 3d": {"electrons_per_atom": 2.8, "centre_eV": -1.48, "lower_mark_eV": -4.6, "upper_mark_eV": -0.3}, "Pd 4d": {"electrons_per_atom": 9.1, "centre_eV": -4.09, "lower_mark_eV": -4.4, "upper_mark_eV": -3.3}, "N 2p": {"electrons_per_atom": 4.1, "centre_eV": -5.42, "lower_mark_eV": -6.0, "upper_mark_eV": -3.2}}, "states_at_the_fermi_level_per_eV_per_atom": 0.85, "mean_states_per_eV_per_atom_in_ranges_from_the_fermi_level": {"−1.5 to 0 eV": 1.08, "−0.3 to 0 eV": 0.87, "0 to 0.3 eV": 1.01, "0 to 1.5 eV": 1.05}, "shares_at_the_fermi_level_percent": {"Ti 3d": 84, "Pd 4d": 4, "N 2p": 1, "the rest": 12}, "states_at_the_fermi_level_per_eV_per_atom_of_its_element": {"Ti 3d": 0.95, "Pd 4d": 0.26, "N 2p": 0.039}}, "structure": {"cell": {"a": 4.71, "b": 5.248, "c": 5.368, "alpha": 96.93, "beta": 112.89, "gamma": 91.41}, "sites": [["Ti", "2i", 0.0932, 0.6127, 0.2551], ["Ti", "2i", 0.2875, 0.1735, 0.547], ["Ti", "2i", 0.4417, 0.6999, 0.8381], ["Pd", "1a", 0, 0, 0], ["N", "1h", 0.5, 0.5, 0.5]], "relaxed_in": "r²SCAN", "starting_structure": "a calculated one from the Alexandria database"}, "ground_state": {"method": "r²SCAN", "program": "our DFT code", "energy_above_hull_meV_per_atom": 86, "magnetic_order": "none"}, "notes_on_the_results": {"notes": ["Within 1.5 eV of the Fermi level the density of states, per eV and atom and averaged over about 0.1 eV, is highest (1.51) at −1.05 eV. Within 1.5 eV of the Fermi level it is lowest (0.84) at −0.45 eV."]}, "run_times": {"this_property": ["Our DFT code, r²SCAN single point with density of states (8 atoms, 392 k-points, 2,730-point k-mesh for the density of states): 57 s on 16 vCPUs (Intel Xeon)."]}}